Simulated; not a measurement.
{"formula": "YZr3Co8", "space_group": "R3m", "property": "relaxed structure and formation energy", "method": {"name": "r²SCAN", "program": "dft", "known_error": "On magnetic metals in our tests, it missed measured formation enthalpies by 0.08 eV per atom and volumes by 2% on average. Its competing phases and elements may have used any of our builds. Put on one zero, their energies agreed within 0.13 meV per atom in nine of ten, but about one magnetic run in fifty ended in another state."}, "notes": ["A learned potential took the relaxation's first steps, and DFT finished it. No distortion of lower symmetry was looked for, except any that an order of spins or orbitals brings, so the crystal may be unstable against one.", "The hull is built from a list of measured and predicted phases of these elements, in the same method. Most of those were relaxed by a learned potential and then loosely by DFT, which in a few left the potential's cell as it was.", "In our tests the cohesive energies of 22 transition metals missed by 0.4 eV per atom on average, and a compound carries its elements' errors in proportion.", "The states at the Fermi level are averaged over about 0.1 eV.", "A label such as Zr1 counts that element's sites, in the structure's order.", "The formation energy is relative to hcp Y (ferromagnetic in r²SCAN, unlike the real metal; the moments lower that metal by about 40 meV per Y atom), ω-Zr (lower in r²SCAN than its usual form) and ferromagnetic fcc Co (lower in r²SCAN than its usual form).", "Our list of phases has no other structure of this formula, so none was compared.", "r²SCAN puts the magnetic metals Cr, Fe and Co too low in energy beside many of their compounds, so one that has been made can seem unstable, most of all where that element is among its competing phases. In our tests, the formation energies of CoSb, Co₂P, Zr₂Co, HfCo₂, FeGe, FeSi and Cr₃Si lay about 0.1 to 0.2 eV per atom above measured ones, but those of Pt's alloys with Cr or Fe (CrPt₃, FePt, FePt₃ and Fe₃Pt) lay about as far below.", "r²SCAN can give a metal moments that are too large, or that the real one lacks, and can choose the wrong order."], "values": {"formation_energy_eV_per_atom": -0.168, "energy_above_hull_meV_per_atom": 55, "cohesive_energy_eV_per_atom": 5.09, "band_gap_eV": 0.0, "states_at_fermi_level_per_eV_per_atom": 0.57, "unenhanced_sommerfeld_coefficient_mJ_per_K2_per_mol_of_atoms": 1.34, "density_g_per_cm3": 8.09, "volume_Å3_per_atom": 14.26, "magnetic_order": "ferromagnetic", "kind_of_order_is_decided_in_this_method": true, "net_moment_μB_per_formula_unit": 7.52, "dimensions_of_bonding": 3, "is_polar": true, "nearest_neighbours_Å": {"Co–Co": 2.45, "Zr–Co": 2.85, "Y–Co": 2.9}, "neighbours": {"Y": "12 Co (3 at 2.90, 6 at 2.92 and 3 at 2.93 Å) and 4 Zr (3 at 3.03 and 1 at 3.05 Å)", "Zr1": "12 Co (3 at 2.85, 6 at 2.89 and 3 at 2.90 Å), 3 Zr at 3.03 Å and 1 Y at 3.05 Å", "Zr2": "12 Co (3 at 2.87, 6 at 2.88 and 3 at 2.90 Å) and 4 Zr (1 at 3.00 and 3 at 3.03 Å)", "Zr3": "12 Co (3 at 2.90, 6 at 2.91 and 3 at 2.96 Å), 1 Zr at 3.00 Å and 3 Y at 3.03 Å", "Co1": "6 Co at 2.50 Å, 3 Y at 2.90 Å and 3 Zr at 2.90 Å [icosahedron]", "Co2": "6 Co at 2.45 Å and 6 Zr at 2.90 Å [icosahedron]", "Co3": "6 Co at 2.45 to 2.50 Å, 4 Zr (1 at 2.87, 2 at 2.89 and 1 at 2.96 Å) and 2 Y at 2.92 Å [icosahedron]", "Co4": "6 Co (3 at 2.45, 2 at 2.49 and 1 at 2.50 Å), 5 Zr (1 at 2.85, 2 at 2.88 and 2 at 2.91 Å) and 1 Y at 2.93 Å [icosahedron]"}, "lowest_mixture_of_other_formulas": [{"formula": "ZrCo", "space_group": "Pm-3m", "share_of_atoms": 0.363, "formation_energy_eV_per_atom": -0.318, "structure_is_from": "the Materials Project"}, {"formula": "Zr6Co23", "space_group": "Fm-3m", "share_of_atoms": 0.332, "formation_energy_eV_per_atom": -0.195, "structure_is_from": "the Materials Project"}, {"formula": "Y3Co8", "space_group": "Im-3m", "share_of_atoms": 0.306, "formation_energy_eV_per_atom": -0.14, "structure_is_by_analogy": true}], "energy_above_that_mixture_meV_per_atom": 55}, "structure": {"cell": {"a": 4.944, "c": 24.258}, "sites": [["Y", "3a", 0, 0, 0], ["Zr", "3a", 0, 0, 0.1258], ["Zr", "3a", 0, 0, 0.5004], ["Zr", "3a", 0, 0, 0.6242], ["Co", "3a", 0, 0, 0.3126], ["Co", "3a", 0, 0, 0.8127], ["Co", "9b", 0.1658, 0.8342, 0.3976], ["Co", "9b", 0.1678, 0.8322, 0.8945]], "relaxed_in": "r²SCAN", "before_relaxation": {"source": "a calculated one from the Alexandria database", "space_group": "R3m", "cell": {"a": 4.934, "c": 24.209}, "sites": [["Y", "3a", 0, 0, 0], ["Zr", "3a", 0, 0, 0.1262], ["Zr", "3a", 0, 0, 0.5003], ["Zr", "3a", 0, 0, 0.6237], ["Co", "3a", 0, 0, 0.3125], ["Co", "3a", 0, 0, 0.8128], ["Co", "9b", 0.1656, 0.8344, 0.3978], ["Co", "9b", 0.168, 0.832, 0.8943]]}}, "run_times": {"relaxation_and_ground_state": ["The learned potential PET-OMat, first guess at the structure, which DFT may not use (12 atoms): 9 s on 4 vCPUs (AMD EPYC).", "r²SCAN single point, 2 runs (12 atoms, spin-polarised): 50 s (64 k-points) and 91 s (256 k-points, light settings) on 4 vCPUs (AMD EPYC).", "r²SCAN relaxation, 5 runs (spin-polarised): from 33 s (12 atoms, 256 k-points, 5 steps) to 56 s (24 atoms, 128 k-points, 8 steps) on 16 vCPUs (AMD EPYC), summing to 3.7 min.", "r²SCAN single point, 9 runs (12 atoms, 256 k-points, light settings): from 18 s to 73 s (spin-polarised) on 4 vCPUs (AMD EPYC), summing to 6.4 min.", "r²SCAN single point, 15 runs (spin-polarised): from 18 s (12 atoms, 500 k-points) to 59 s (24 atoms, 128 k-points, light settings) on 16 vCPUs (AMD EPYC), summing to 7.7 min.", "r²SCAN single point with band energies (12 atoms, 500 k-points, bands at 150 k-points, spin-polarised): 46 s on 16 vCPUs (AMD EPYC).", "Together these used 3.8 vCPU-hours."]}}